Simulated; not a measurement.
{"formula": "Cs2Cd2Te2S", "space_group": "C2/m", "property": "relaxed structure and formation energy", "method": {"name": "r²SCAN+rVV10", "program": "dft", "known_error": "On compounds with a large volume per atom in our tests, it missed measured formation enthalpies by 0.06 eV per atom and volumes by 1.7% on average. Its competing phases and elements may have used any of our builds. Put on one zero, their energies agreed within 0.13 meV per atom in nine of ten, but about one magnetic run in fifty ended in another state."}, "notes": ["A learned potential took the relaxation's first steps, and DFT finished it. No distortion of lower symmetry was looked for, except any that an order of spins or orbitals brings, so the crystal may be unstable against one.", "The values with spin–orbit coupling rest on a further run, with no atom moved. All the others leave it out.", "The hull is built from a list of measured and predicted phases of these elements, in the same method. Most of those were relaxed by a learned potential and then loosely by DFT, which in a few left the potential's cell as it was.", "The formation energy is relative to bcc Cs, hcp Cd, trigonal Te and orthorhombic S₈.", "Our list of phases has no other structure of this formula, so none was compared.", "The gap in r²SCAN+rVV10 is typically 20 to 30% too narrow, by our tests.", "With spin–orbit coupling a gap in r²SCAN+rVV10 is usually too narrow, so it needn't be nearer the real one than the gap without."], "values": {"formation_energy_eV_per_atom": -1.007, "energy_above_hull_meV_per_atom": 8, "cohesive_energy_eV_per_atom": 2.76, "band_gap_eV": 2.04, "gap_is_direct": false, "least_direct_gap_eV": 2.07, "density_g_per_cm3": 5.01, "volume_Å3_per_atom": 36.85, "magnetic_order": "none", "formation_energy_with_spin_orbit_eV_per_atom": -1.003, "band_gap_with_spin_orbit_eV": 1.91, "least_direct_gap_with_spin_orbit_eV": 1.94, "dimensions_of_bonding": 3, "is_polar": false, "nearest_neighbours_Å": {"Cd–S": 2.48, "Cd–Te": 2.87, "Cs–S": 3.41}, "neighbours": {"Cs": "2 S at 3.41 Å (86° apart) and 5 Te (2 at 3.98, 1 at 4.04 and 2 at 4.07 Å)", "Cd": "1 S at 2.48 Å and 3 Te (2 at 2.87 and 1 at 2.95 Å) [CdSTe₃ tetrahedron, angles 104 to 115°]", "Te": "3 Cd (2 at 2.87 and 1 at 2.95 Å) and 5 Cs (2 at 3.98, 1 at 4.04 and 2 at 4.07 Å)", "S": "2 Cd at 2.48 Å (180° apart) and 4 Cs at 3.41 Å"}, "shortest_distances_of_other_pairs_Å": {"Cd–Cd": 3.57}, "lowest_mixture_of_other_formulas": [{"formula": "Cs2CdTe2", "space_group": "Ibam", "share_of_atoms": 0.357, "formation_energy_eV_per_atom": -1.092, "structure_is_from": "OQMD"}, {"formula": "Cs2Cd3S4", "space_group": "Ibam", "share_of_atoms": 0.321, "formation_energy_eV_per_atom": -1.071, "structure_is_by_analogy": true}, {"formula": "Cs2Cd3Te4", "space_group": "Ibam", "share_of_atoms": 0.321, "formation_energy_eV_per_atom": -0.872, "structure_is_from": "the Materials Project"}], "energy_above_that_mixture_meV_per_atom": 8}, "structure": {"cell": {"a": 14.638, "b": 4.642, "c": 8.9, "beta": 121.45}, "sites": [["Cs", "4i", 0.4448, 0, 0.6827], ["Cd", "4i", 0.188, 0, 0.0717], ["Te", "4i", 0.1898, 0, 0.7424], ["S", "2a", 0, 0, 0]], "relaxed_in": "r²SCAN+rVV10", "before_relaxation": {"source": "a calculated one from the Alexandria database", "space_group": "C2/m", "cell": {"a": 15.034, "b": 4.702, "c": 9.148, "beta": 121.88}, "sites": [["Cs", "4i", 0.4428, 0, 0.6873], ["Cd", "4i", 0.1862, 0, 0.0694], ["Te", "4i", 0.1909, 0, 0.7483], ["S", "2a", 0, 0, 0]]}}, "notes_on_the_results": {"notes": ["Through its 3 Te and 1 S, Cd shares edges with 2 Cd, and corners with 3 Cd (Cd–Te/S–Cd 108 to 180°). That count leaves out Cs.", "The relaxed crystal is itself among the listed phases, one from Alexandria.", "No moments survive from a start with parallel spins.", "The band gap is indirect, from Γ to the zone-boundary point k = (1, 0, 0). The least direct gap lies at Γ. Here k is in the reciprocal axes of the conventional cell."]}, "run_times": {"relaxation_and_ground_state": ["The learned potential PET-MAD, first guess at the structure, which DFT may not use (7 atoms): 11 s on 4 vCPUs (Intel Xeon).", "r²SCAN+rVV10 single point, 2 runs (7 atoms): 5 s (30 k-points) and 16 s (45 k-points, spin-polarised) on 4 vCPUs.", "r²SCAN+rVV10 relaxation (7 atoms, 45 k-points, 7 steps): 12 s on 4 vCPUs (Intel Xeon 6975P-C).", "r²SCAN+rVV10 relaxation (7 atoms, 189 k-points, 5 steps): 4 s on one H100 GPU.", "r²SCAN+rVV10 single point with band energies, 4 runs (7 atoms, 45 k-points): from 7 s (bands at 31 k-points) to 30 s (bands at 101 k-points) on 4 vCPUs, summing to 53 s.", "r²SCAN+rVV10+SOC single point with band energies (7 atoms, 30 k-points, bands at 10 k-points): 25 s on 4 vCPUs (Intel Xeon Platinum 8375C).", "r²SCAN+rVV10+SOC single point with band energies (7 atoms, 30 k-points, with a search for the band edges over many further k-points): 9 s on 16 vCPUs (AMD EPYC).", "Together these used 11 vCPU-minutes and 4 s of an H100."]}}